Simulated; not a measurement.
{"film": "amorphous In–Ga–Zn oxide (In:Ga:Zn = 5:1:6)", "defect": "an oxygen vacancy", "method": "Plane-wave PAW DFT in VASP 6.6.1, with the potentials In_d, Ga_d_GW, Zn, O and H, at 450 eV, in a periodic amorphous cell of about 72 metal atoms, made self-consistent at the one k-point (¼, ¼, ¼). Each run begins with a rough one in PBEsol, which in a charged cell gives a BRMIX warning, as it starts from neutral atoms. Every run is a single point at a structure that r²SCAN relaxed in our DFT code, in a cell that a learned potential had quenched. A defect's structure is a minimum from a search about one site. It needn't be the lowest there, nor its charge the stable one. The cell has one defect for about 100 O, and a uniform background cancels any charge. Its O are matched to the perfect film's by the least movement, which also names any vacant site, and a distance from the defect is from the nearest of that site and its H. r²SCAN and LAK are meta-GGAs, and HSE06 is a screened hybrid. A quadrupole coupling, as NMR sees it, is C_Q = eQV_zz/h, where V_zz is the largest principal value in size of the electric field gradient at the nucleus, with the atoms at rest and no spin. η is that tensor's asymmetry, from 0 to 1, and near 1 the sign of C_Q means little. Q is 2.85783 for ²H, −25.58 for ¹⁷O, 772 for ¹¹⁵In, 107 for ⁷¹Ga and 122 for ⁶⁷Zn, in mb (Pyykkö, Mol. Phys. 116, 1328, 2018), the last good to 8%. The cores are frozen, so their polarisation is left out. The atoms described are any H, any hydroxyl's O, the nearest metal to any H on metal and, where electrons are trapped, the nearby metal or pair of metals whose spheres gain most s electrons in r²SCAN. Beside an H, those must also match the metals that hold the electrons in our DFT code. If that leaves no O or no metal, the most changed one is added, which is that within 4 Å whose 1s level the defect moves most, up or down. In, Ga and Zn count as bonded to O within 2.65, 2.35 and 2.5 Å, and to H within 2.45, 2.2 and 2.25, and H to O within 1.3.", "film's_making": "The film is modelled by 7 cubic, periodic and stoichiometric cells of 162 atoms, with no surface and no hydrogen of their own. A learned potential cooled each from a melt, at 10 K/ps from 1,900 to 700 K, at no pressure. 1 more of this film's cells was dropped for beginning to crystallise. r²SCAN relaxed the cells to zero pressure, though a cube keeps a shear stress of about 1 GPa, and aged them: it put a vacancy (neutral, and +2) or a proton at each O, or a hydride beside each metal atom, relaxed, undid that and relaxed again, and kept any form that was over 0.04 eV lower with no O–O or metal–metal bond. A wider search can still find lower ones. A sputtered or ALD film isn't made so, and its structure may differ.", "known_errors": "Against PySCF's r²SCAN with all electrons in 11 small molecules, the gradients at In, Ga and Zn were on average 10 to 12% too small with the usual potentials, and 2 to 4% with semicore ones, which free the next s and p shells. With either they were about 4% too small at O, and 3% too large at H. In four cells of amorphous InGaZnO₄, semicore potentials raised In's by 10%, Ga's by 9% and Zn's by 4%. No value here is corrected for that. In five defects' cells with the usual potentials, a cutoff of 600 eV or four k-points moved an element's in r²SCAN by under 1% on average. No larger cell was tried, and no second code has repeated a film.", "lab_check": "Against seven measured couplings of Zn, Ga and O in crystalline oxides and hydroxides, r²SCAN's median miss was 20%, which misses our bar of 15%, LAK's 20% and HSE06's 18%. r²SCAN's were 20 to 26% too small at three Ga, 43% at the one Zn, and up to 17% too large at three O. With semicore potentials, which we tried afterwards, its median miss was 18%. We found none at In or H, or in a film.", "series": "Quadrupole couplings: oxygen vacancies in amorphous In–Ga–Zn oxide (In:Ga:Zn = 5:1:6)", "cell": {"name": "cell 2, site 112", "atoms_with_no_defect": "In30 Ga6 Zn36 O90", "side_Å": 12.76, "film's_density_g/cm³": 6.14}, "charge": "0", "metals_about_the_vacant_site_in_the_perfect_film": "InZn3", "atoms_within_4_Å_of_the_defect_or_described_below,_by_their_numbers_in_this_cell,_xyz_in_Å": "the vacant site: 0.00 0.00 0.00; In 22: -0.69 -1.19 -0.60; Zn 63: 0.95 -0.24 1.55; Zn 58: 1.49 0.08 -1.15; O 87: 0.63 1.88 -1.25; Zn 64: -1.20 1.33 -1.85; O 160: -0.56 -0.83 2.65; O 81: -2.63 -1.32 0.11; O 72: -1.36 -0.56 -2.57; Zn 55: 1.02 2.78 0.47; O 75: 1.53 1.66 2.04; O 131: 0.44 -2.94 -1.02; O 76: 2.06 -1.77 1.81; O 119: -2.92 1.48 -0.78; O 150: 3.25 -0.60 -0.86; O 105: 1.62 -0.46 -3.04; O 122: -0.72 3.23 1.14; In 1: -2.72 -0.47 2.29; O 141: -2.11 1.55 2.68; Zn 36: -0.25 2.25 3.00; In 24: -2.69 2.60 0.93; Zn 71: -0.76 -2.78 2.62", "about_this_form": ["In r²SCAN this form's highest filled level lies 0.3 to 0.7 eV under the conduction edge. "], "nuclei": [{"nucleus": "¹⁷O of atom 87", "is": "the most changed O within 4 Å", "neighbours_(and_how_many_O_each_metal_has)": "Zn at 1.95 Å (4 O), Zn at 1.98 Å (4 O), Zn at 1.99 Å (3 O), Zn at 2.00 Å (4 O)", "from_the_defect_Å": 2.34, "in_the_perfect_film": "Zn at 1.90 Å (4 O), Zn at 1.96 Å (4 O), Zn at 1.98 Å (5 O), Zn at 2.03 Å (4 O)", "moved_from_there_Å": 0.24, "in_the_perfect_film_in_r²SCAN": {"C_Q_MHz": -3.56, "η": 0.53}, "C_Q_MHz": {"r²SCAN": -3.38, "LAK": -3.3, "HSE06": -3.54}, "η": {"r²SCAN": 0.65, "LAK": 0.63, "HSE06": 0.59}}, {"nucleus": "¹¹⁵In of atom 22", "is": "a metal with a share of the trapped electrons", "neighbours": "O at 2.08, 2.12 and 2.17 Å; nearest metal Zn at 2.58 Å", "from_the_defect_Å": 1.5, "in_the_perfect_film": "O at 2.03, 2.03, 2.04 and 2.10 Å; nearest metal Zn at 2.97 Å", "moved_from_there_Å": 0.54, "s_electrons_gained_in_r²SCAN": 0.12, "in_the_perfect_film_in_r²SCAN": {"C_Q_MHz": -173, "η": 0.34}, "C_Q_MHz": {"r²SCAN": -227, "LAK": -238, "HSE06": -249}, "η": {"r²SCAN": 0.59, "LAK": 0.61, "HSE06": 0.62}}], "other_atoms_within_4_Å": {"columns": "the atom (and its neighbours), its distance from the defect in Å, C_Q in MHz in the perfect film in r²SCAN, the same here in r²SCAN, LAK and HSE06, and η here in r²SCAN", "rows": ["Zn 63 (3 O, was 4 O) 1.83 -14.2 17.8 17.1 17.5 0.75", "Zn 58 (3 O, was 4 O) 1.88 27.0 -22.3 -22.3 -23.0 0.97", "Zn 64 (4 O, was 5 O) 2.58 -15.8 10.6 10.9 10.9 0.35", "O 160 (InZn3) 2.84 -1.48 1.15 1.09 1.12 0.43", "O 81 (In3Zn) 2.95 -3.52 2.92 2.77 2.97 0.68", "O 72 (In2Zn2) 2.96 2.03 -2.94 -2.75 -3.08 0.52", "Zn 55 (4 O) 3.00 18.5 13.9 14.1 14.1 0.50", "O 75 (InZn3) 3.04 -3.40 -3.55 -3.34 -3.75 0.34", "O 131 (In2Zn2) 3.14 -3.87 2.36 2.30 2.52 0.62", "O 76 (In2Zn) 3.26 3.26 3.34 3.01 3.59 0.69", "O 119 (In2Zn2) 3.37 2.89 2.71 2.51 2.83 0.69", "O 150 (In2Zn2) 3.41 0.36 0.82 0.82 0.77 0.62", "O 105 (GaZn2) 3.47 -2.84 -3.13 -3.01 -3.28 0.81", "O 122 (InZn3) 3.50 -3.25 -3.41 -3.23 -3.61 0.67", "In 1 (6 O) 3.59 260 240 238 250 0.47", "O 141 (In2Zn2) 3.75 -2.34 -2.19 -2.16 -2.24 0.49", "Zn 36 (5 O) 3.76 10.2 9.6 9.9 9.8 0.24", "In 24 (5 O) 3.86 256 257 256 270 0.42", "Zn 71 (4 O) 3.90 30.8 26.3 26.8 26.9 0.50"]}, "run_times": ["r²SCAN ground state, with core levels and field gradients, in VASP, 2 runs (161 to 162 atoms): 456 to 599 s each on 16 vCPUs (AMD EPYC).", "LAK ground state, with core levels and field gradients, in VASP (161 atoms): 570 s on 16 vCPUs (Intel Xeon).", "HSE06 ground state, with core levels and field gradients, in VASP (161 atoms): 2,508 s on 16 vCPUs (Intel Xeon)."]}